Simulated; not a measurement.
{"material": "amorphous Al₇₉La₁₄B₇ oxynitride with 10% N", "nominal_atomic_percent": {"Al": 32.53, "B": 2.88, "La": 5.76, "N": 5.88, "O": 52.94}, "how_its_cells_were_made": "The learned potential PET-MAD-S 1.6 cooled 6 melts of about 102 atoms (starting temperature 3200 to 3700 K) at 89 to 100 K/ps, with its pressure corrected to DFT's, to 45% of their starting temperature, and then to 300 K in a few ps. VASP, in r²SCAN+rVV10 without spin, then relaxed each glass's atoms and volume at 0 K. Springs kept the hot anions from pairing. So fast a quench leaves more disorder than a real glass has, and the composition may really crystallise or unmix.", "caution": "Some of these results are doubtful; see the notes after them.", "cell": "Number 3 of 6. One cell's values scatter about the glass's.", "atoms_in_the_cell": {"Al": 33, "B": 3, "La": 6, "N": 6, "O": 54}, "structure": {"method": "A learned potential's quench, last relaxed in r²SCAN+rVV10 by our DFT code.", "cubic_cell_side_angstrom": 10.76, "positions_angstrom": {"Al": [[0.64, 8.63, 1.12], [1.26, 0.95, 1.12], [2.29, 7.91, 6.08], [6.6, 8.09, 0.42], [3.0, 10.73, 5.27], [8.86, 5.95, 6.41], [3.59, 5.09, 9.93], [6.16, 1.46, 9.79], [4.9, 3.55, 1.13], [8.1, 4.54, 2.19], [1.1, 3.56, 3.27], [6.49, 6.1, 4.42], [2.16, 8.41, 9.16], [6.06, 3.88, 8.86], [5.91, 8.88, 2.75], [8.2, 10.57, 1.15], [1.33, 0.37, 7.63], [9.25, 3.79, 8.49], [8.24, 5.66, 10.27], [4.36, 3.56, 3.93], [1.26, 2.82, 9.37], [3.82, 0.77, 2.44], [7.79, 1.49, 7.32], [5.78, 5.92, 1.63], [3.58, 10.5, 10.06], [6.27, 9.69, 8.5], [3.6, 7.35, 0.53], [4.89, 2.3, 6.6], [9.88, 0.84, 9.53], [5.4, 9.13, 5.49], [8.72, 7.67, 2.53], [4.32, 5.4, 6.92], [8.96, 3.56, 5.08]], "B": [[10.6, 7.43, 4.86], [7.99, 10.08, 5.42], [6.48, 7.26, 6.97]], "La": [[10.71, 0.38, 3.97], [0.51, 5.76, 0.19], [6.84, 1.53, 3.51], [1.38, 4.15, 6.46], [9.47, 8.69, 8.65], [2.78, 6.31, 3.31]], "N": [[5.11, 7.71, 1.57], [6.22, 2.31, 7.94], [4.49, 2.46, 2.48], [7.54, 8.92, 1.81], [6.71, 10.33, 5.17], [4.14, 5.31, 0.9]], "O": [[1.46, 2.15, 7.76], [5.96, 7.88, 4.3], [1.18, 7.81, 4.65], [0.64, 10.21, 1.79], [10.06, 7.53, 1.44], [1.03, 5.09, 2.45], [2.54, 3.74, 9.98], [1.54, 8.19, 7.57], [0.93, 2.12, 2.35], [0.7, 8.44, 10.14], [2.62, 0.41, 3.65], [9.27, 10.34, 10.54], [7.7, 4.48, 9.06], [8.35, 2.04, 5.74], [6.85, 6.37, 0.19], [9.23, 9.94, 5.62], [5.35, 3.0, 10.27], [8.94, 2.08, 8.65], [9.48, 6.47, 9.38], [3.61, 9.0, 5.44], [7.02, 0.97, 0.46], [4.14, 0.77, 6.28], [2.39, 10.38, 8.82], [0.07, 4.08, 9.12], [5.77, 8.46, 7.19], [9.46, 4.32, 6.83], [3.02, 0.58, 0.77], [10.51, 10.71, 8.2], [2.1, 7.61, 1.5], [3.63, 8.76, 10.2], [2.98, 6.25, 6.17], [6.47, 4.21, 1.65], [3.79, 3.74, 6.79], [9.09, 4.82, 0.8], [9.58, 7.77, 4.05], [2.67, 6.59, 9.74], [7.81, 7.18, 7.15], [7.0, 8.64, 9.62], [7.6, 10.62, 7.95], [2.62, 3.93, 4.22], [0.03, 3.36, 4.72], [8.48, 3.38, 3.39], [7.52, 6.23, 2.79], [5.06, 5.29, 3.7], [4.87, 5.2, 8.64], [5.16, 0.06, 9.36], [8.8, 0.5, 2.67], [5.52, 2.87, 5.05], [10.4, 6.64, 5.98], [5.15, 10.44, 2.82], [5.79, 6.23, 6.32], [7.89, 5.23, 5.15], [0.53, 1.57, 10.38], [1.41, 10.72, 5.95]]}}, "density": {"method": "The volume that VASP's r²SCAN+rVV10 gave after the learned potential's quench.", "known_error": "It was 4% from the measured density (root mean square) in 45 oxide glasses and dense films.", "g_per_cm3": 3.6}, "thermal_conductivity": {"method": "Calculated by the harmonic theory of Allen and Feldman, in r²SCAN+rVV10 without spin, by our plane-wave PAW DFT code. That relaxed the cell's atoms again at its volume, to 0.003 eV/Å, and found its force constants by perturbation theory, at 500 eV and Γ. They were interpolated to 4×4×4 wavevectors, with the long-ranged forces of the Born charges. A mode's diffusivity sums its couplings to the others by the heat flux, and we gave that sum's delta function a Gaussian's standard deviation of 1.4 meV, which is four spacings of the lower half of the modes. The modes have Bose–Einstein statistics, and the structure is frozen at every temperature. Anharmonicity, the long free paths of sound waves, any electrons' heat and a film's interfaces are left out.", "known_error": "It usually reads low, and it failed its check on films. For about 55 bulk oxide glasses at room temperature, it gave a median 0.8 of the measured value, and 0.65 to 1.1 for eight in ten. About a quarter of those were measured as diffusivities, which we multiplied by our own heat capacities. For 19 oxide and nitride films the median was 0.8 too, but that range was 0.5 to 1.6, and it predicted the changes between one laboratory's films no better than assuming none. In–Zn and In–Ga–Zn oxides read 0.45 to 0.75, and no oxide of Hf or Zr could be checked. Other temperatures are nearly unchecked, and the cold values can be much lower still, as Si₃N₄'s was at 100 K.", "at_300_k_w_per_m_k": 1.08, "along_x_y_and_z_at_300_k_w_per_m_k": [1.07, 1.11, 1.06], "by_temperature_w_per_m_k": {"100 K": 0.453, "150 K": 0.691, "200 K": 0.863, "250 K": 0.988, "300 K": 1.08, "400 K": 1.19, "500 K": 1.26, "600 K": 1.3}}, "dielectric_response": {"method": "Perturbation theory in r²SCAN+rVV10 by our DFT code, on a shifted 2×2×2 mesh, with the ions' part from the harmonic modes at Γ. One soft mode can dominate that part in a cell.", "known_error": "These weren't themselves checked against measurements. In 356 oxide cells both constants were a median 2% above those of a method in VASP, whose static constant erred by about 25% against measured oxides. That one was 1.6 to 1.8 times too high for five of nine films with much La or Zr, and only 0.4 to 0.6 of the four highest measured constants, those of Nb₂O₅, SrTa₂O₆, LaLuO₃ and a bismuth borate.", "electronic_dielectric_constant": 3.1, "static_dielectric_constant": 10.3, "mean_born_charges_e": {"Al": 2.67, "B": 1.99, "La": 3.94, "N": -2.18, "O": -1.94}}, "notes_on_the_results": {"caution": ["In this cell, as last relaxed in r²SCAN+rVV10 by our DFT code, boron has only two neighbours within 2 Å at 1 of 3 sites. The learned potential's fast quench often leaves such atoms, which a real glass needn't have. In r²SCAN+rVV10, cells with them typically have a harmonic mode at 1,800 to 2,100 cm⁻¹, which cells without them lack."]}, "run_times": ["r²SCAN+rVV10 relaxation, perturbation theory with a field and Allen–Feldman sums in our DFT code (102 atoms): 393 s on 16 vCPUs (AMD EPYC)."]}